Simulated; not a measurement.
{"formula": "AgAl3As2Se2", "space_group": "P-4m2", "property": "point defect", "of": {"defect": "Mg on Al's site", "site": ["Al", "2f", 0.5, 0.5, 0.2622]}, "method": {"name": "r²SCAN supercell at one k-point, searched from several starting structures in PBEsol, corrected for its size, and set against HSE06's band edges", "program": "VASP 6.6.1, with our DFT code for the band edges and the permittivity, and pydefect 0.10.1 for the correction", "known_error": "Twenty-four acceptors' levels were 0.26 eV from measured ones on average, and mostly too deep; formation energies were 0.5 eV off for Schottky and Frenkel pairs, nearly all in halides, and a like calculation of neutral oxygen vacancies was 0.8 eV off."}, "notes": ["Charges from +1 to −1 were calculated, in a supercell of 64 atoms whose images lie 11.3 Å apart. There, at one mean-value k-point, away from Γ, VASP relaxed nine defect structures with PBEsol, and then, with r²SCAN, the best at each charge that the defect held. A relaxation stops, often at its first step in the second functional, once it is predicted to gain under 4 meV more in the first or 8 meV in the second, and that gain is counted. One that runs out of steps may have up to 50 meV left. The size correction (after Kumagai and Oba) uses a static permittivity of 8.9 to 9.4 by axis. Of two sites it is on the one that is lowest at a charge of −1, by 0.39 eV in PBEsol. Its other charges were started only there, and on another site its levels may differ.", "Only the nearest neighbours are listed, so longer bonds may be left out.", "The remaining notes are on the crystal's structure and ground state.", "r²SCAN puts Cu's and Ag's filled d levels too high, so such a compound's gap is typically 0.6 to 1.1 eV too narrow, and can close."], "values": {"host_band_gap_eV": 2.06, "stable_charges": [0, -1], "transition_levels": [{"charges": "0/-1", "above_valence_band_eV": 0.14, "below_conduction_band_eV": 1.92, "kind": "shallow acceptor"}], "formation_energy_with_fermi_level_at_valence_band_top_eV": {"0": 1.64, "-1": 1.78}, "formation_energy_with_fermi_level_in_mid_gap_eV": 0.75, "growth_for_these_energies": {"favours_the_defect": "most", "chemical_potentials_from_elements_at_0_K_eV": {"Mg": -2.25, "Al": -1.25}, "in_equilibrium_with": ["the phases into which the crystal would decompose, in its place", "elemental Ag", "elemental As", "solid AlAs from the Materials Project", "solid AgAlSe₂ from the Materials Project", "solid MgAl₂Se₄ (structure by analogy)"]}}, "structure": {"cell": {"a": 3.989, "c": 11.963}, "sites": [["Ag", "1a", 0, 0, 0], ["Al", "1d", 0, 0, 0.5], ["Al", "2f", 0.5, 0.5, 0.2622], ["As", "2g", 0, 0.5, 0.3806], ["Se", "2g", 0, 0.5, 0.8536]], "relaxed_in": "r²SCAN", "starting_structure": "a calculated one, made by putting other elements into a structure from the Materials Project or the Crystallography Open Database and relaxing it with the learned potential PET-OMat"}, "ground_state": {"method": "r²SCAN", "program": "our DFT code", "energy_above_hull_meV_per_atom": 18, "magnetic_order": "none"}, "notes_on_the_results": {"notes": ["Aligned by the mean electrostatic potential, HSE06's valence-band top lies 0.34 eV below r²SCAN's, and its conduction-band bottom 0.08 eV above r²SCAN's, whose gap is 1.64 eV with the supercell's settings. Unless it is said below, a deep level stays put while those edges move, so its depth changes by that edge's shift.", "The level (0/−1) is shallow: no deeper state of its hole was found by a search that began in PBEsol, and a hydrogen-like model with a calculated band mass of 0.86 free-electron masses binds it by roughly 0.14 eV.", "At a charge of −1, it has 2 Se at 2.54 Å and 2 As at 2.57 Å, where Al had 2 Se at 2.43 Å and 2 As at 2.45 Å.", "These energies put the crystal 18 meV per atom above its competing phases of other formulas, which is within the functional's error, so it is taken as level with them, which narrows the chemical potentials' range or fixes them.", "With the Fermi level less than 0.28 eV below the conduction-band bottom its energy is below zero, so it would form until it had pushed the Fermi level back."]}, "run_times": {"this_property": ["Our DFT code, r²SCAN single point (8 atoms, 50 k-points): 8 s on 4 vCPUs (AMD EPYC).", "Our DFT code, HSE06 single point with band energies (8 atoms, 50 k-points, bands at 2 k-points): 29 s on 16 vCPUs (AMD EPYC).", "Our DFT code, r²SCAN single point with band energies (8 atoms, 150 k-points, bands at 4 k-points): 11 s on 4 vCPUs (AMD EPYC).", "Our DFT code, r²SCAN DFPT Γ-point phonons, permittivity and Born charges with their ground state (8 atoms, 100 k-points, further k-points of its own for the field's response): 30 s on 16 vCPUs (AMD EPYC).", "pydefect, finite-size charge corrections, 8 runs: 2 to 3 s each on 4 vCPUs (AMD EPYC), summing to 20 s.", "Its runs, timed or not, include those on the perfect crystal, and any on an element, but not those behind its hull of competing phases."]}}